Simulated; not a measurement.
{"series": "Wet etching of Si(OH)₃–CH₃, with 3 further water molecules", "what_changes": "the etchant", "about": "These values are gathered from the members' own records, and the series may have further members that aren't given here. A pair of members is compared in the methods that have both. The methods disagree on it if two put it in opposite orders, each by more than any stated margin, and it's otherwise too close to tell if one is within that margin. Signs are counted likewise. A percentage is null where the mean size is within the margin. Agreement between methods doesn't show that they're right.", "quantities": [{"quantity": "the free-energy barrier at 25 °C, in kJ/mol, as the largest rise from the separate reactants, their complex or an intermediate", "methods_and_checks": ["Each cluster is a free molecule, whose name gives the bond that breaks after a dash, or as atoms 1 and 2 of its SMILES, and one step's rate isn't a film's etch rate. The functionals' values are def2-TZVPD single points by PySCF 2.15.1, in SMD water unless another continuum is named, on B3LYP-D4's structures, which a learned potential proposed, and with B3LYP-D4's vibrations. Any CCSD(T) is Psi4 1.11's DLPNO, with MP2's correction to the basis limit and ωB97M-V's solvation. The separate reactants are the cluster alone, and the etchant with its waters, each at 1 mol/L but for water, which is pure. Every method's barrier is along the path whose top is the lowest found by ωB97M-V, though it may start from a minimum beside that path, and every method's highest free energy is on that same path, which needn't be the lowest by the other methods. These calculations missed their check against measurements. ωB97M-V's barriers are 13 kJ/mol (17%) off on average for molecules in water, and order 49 of 53 clearly different pairs rightly, but its differences are about as far off as the measured ones are large. Against films' etch rates it's 27 kJ/mol (30%) off for Si, Ge and their compounds, and 44 (54%) too low for metals' oxides. It orders only 24 of 35 clear pairs of films rightly, and wrongly makes nitride faster than silica in dilute HF, and Ge slower than Si in H₂O₂.", {"for": ["OH⁻", "H₃O⁺ (hydrolysis)", "water, helped by NH₃", "water, helped by ethylenediamine", "OH⁻ with N(CH₃)₄⁺"], "about": "Water's own path also runs in such a bath, so a barrier above water's doesn't mean that this etchant slows the step."}, {"for": ["H₃O⁺ (hydrolysis)"], "about": "H₃O⁺ has to stay beside the bond, and one of its own few waters attacks, so its barrier is probably higher than in a bath. "}, {"for": ["two HF", "HF with H₃O⁺", "F⁻ with NH₄⁺", "OH⁻ with N(CH₃)₄⁺", "H₂O₂ with F⁻, as an oxidant", "H₂SO₅, as an oxidant"], "about": "The etchant's parts start together, and the cost of bringing them together from a dilute bath is left out."}, {"for": ["H₂O₂, as an oxidant", "HO₂⁻, as an oxidant", "peracetic acid, as an oxidant", "H₂O₂ with F⁻, as an oxidant", "H₂SO₅, as an oxidant"], "about": "In our oxidations by peroxides, ωB97M-V is on average 14 kJ/mol (about 12% of the barrier) above CCSD(T) at 100 highest saddles whose O–O is over 1.7 Å, by up to 49, but on average level with it at 292 shorter ones. So a barrier with a long O–O is probably too high, and its choice between two mechanisms with unlike O–O lengths is unreliable."}, {"for": ["H₂O₂, as an oxidant", "HO₂⁻, as an oxidant", "peracetic acid, as an oxidant", "H₂O₂ with F⁻, as an oxidant", "H₂SO₅, as an oxidant"], "about": "The products' complex is the lowest oxidised form that was found, which may lie further steps beyond the last saddle."}], "members": [{"member": "water", "note": "Associative.", "ωB97M-V": 207.9, "PBE0-D3(BJ)": 201.1, "r²SCAN-D4": 185.5, "LC-ωPBE-D3(BJ)": 207.9, "CCSD(T)": 220.0, "ωB97M-V in C-PCM": 214.1}, {"member": "OH⁻", "note": "Associative.", "ωB97M-V": 123.7, "PBE0-D3(BJ)": 127.6, "r²SCAN-D4": 128.5, "LC-ωPBE-D3(BJ)": 142.1, "CCSD(T)": 124.9, "ωB97M-V in C-PCM": 117.6}, {"member": "H₃O⁺ (hydrolysis)", "note": "Dissociative.", "PBE0-D3(BJ)": 168.1, "r²SCAN-D4": 159.2, "LC-ωPBE-D3(BJ)": 179.9, "CCSD(T)": 185.5, "ωB97M-V in C-PCM": 173.4}, {"member": "HF", "note": "Associative.", "ωB97M-V": 161.0, "PBE0-D3(BJ)": 159.4, "r²SCAN-D4": 145.7, "LC-ωPBE-D3(BJ)": 165.0, "CCSD(T)": 170.2, "ωB97M-V in C-PCM": 165.1}, {"member": "F⁻", "note": "Associative.", "ωB97M-V": 158.2, "PBE0-D3(BJ)": 156.2, "r²SCAN-D4": 146.7, "LC-ωPBE-D3(BJ)": 173.5, "CCSD(T)": 160.3, "ωB97M-V in C-PCM": 150.0}, {"member": "HF₂⁻", "note": "Associative.", "ωB97M-V": 158.6, "PBE0-D3(BJ)": 163.0, "r²SCAN-D4": 145.6, "LC-ωPBE-D3(BJ)": 168.3, "CCSD(T)": 168.1, "ωB97M-V in C-PCM": 162.3}, {"member": "two HF", "note": "Associative. Its zero leaves out the coming together of HF and HF from a dilute bath, whose free energy is +4 kJ/mol by ωB97M-V at 1 mol/L, from three waters round each.", "ωB97M-V": 167.6, "PBE0-D3(BJ)": 164.4, "r²SCAN-D4": 146.9, "LC-ωPBE-D3(BJ)": 169.6, "CCSD(T)": 179.5, "ωB97M-V in C-PCM": 173.6}, {"member": "HF with H₃O⁺", "note": "Associative. Its zero leaves out the coming together of HF and H₃O⁺ from a dilute bath, whose free energy is +21 kJ/mol by ωB97M-V at 1 mol/L, from three waters round each.", "ωB97M-V": 157.7, "PBE0-D3(BJ)": 154.7, "r²SCAN-D4": 142.4, "LC-ωPBE-D3(BJ)": 160.4, "CCSD(T)": 165.7, "ωB97M-V in C-PCM": 161.6}, {"member": "F⁻ with NH₄⁺", "note": "Associative. Its zero leaves out the coming together of F⁻ and NH₄⁺ from a dilute bath, whose free energy is −6 kJ/mol by ωB97M-V at 1 mol/L, from three waters round each.", "ωB97M-V": 176.0, "PBE0-D3(BJ)": 171.0, "r²SCAN-D4": 159.3, "LC-ωPBE-D3(BJ)": 188.7, "CCSD(T)": 180.6, "ωB97M-V in C-PCM": 167.5}, {"member": "H₃PO₄", "note": "Dissociative.", "ωB97M-V": 173.2, "PBE0-D3(BJ)": 158.8, "r²SCAN-D4": 148.5, "LC-ωPBE-D3(BJ)": 171.1, "ωB97M-V in C-PCM": 172.9}, {"member": "water, helped by NH₃", "note": "Associative.", "ωB97M-V": 162.6, "PBE0-D3(BJ)": 158.2, "r²SCAN-D4": 152.6, "LC-ωPBE-D3(BJ)": 172.9, "CCSD(T)": 171.0, "ωB97M-V in C-PCM": 160.6}, {"member": "water, helped by ethylenediamine", "note": "Associative.", "ωB97M-V": 153.5, "PBE0-D3(BJ)": 151.0, "r²SCAN-D4": 145.3, "LC-ωPBE-D3(BJ)": 165.8, "ωB97M-V in C-PCM": 150.0}, {"member": "OH⁻ with N(CH₃)₄⁺", "note": "Associative. Its zero leaves out the coming together of C₄H₁₂N⁺ and OH⁻ from a dilute bath, whose free energy is +6 kJ/mol by ωB97M-V at 1 mol/L, from three waters round each. Its record lists a doubt.", "ωB97M-V": 125.2, "PBE0-D3(BJ)": 131.0, "r²SCAN-D4": 131.4, "LC-ωPBE-D3(BJ)": 138.1, "ωB97M-V in C-PCM": 121.9}, {"member": "NH₂O⁻", "note": "Associative. Its record lists a doubt.", "ωB97M-V": 136.2, "PBE0-D3(BJ)": 144.2, "r²SCAN-D4": 138.5, "LC-ωPBE-D3(BJ)": 145.6, "CCSD(T)": 138.9, "ωB97M-V in C-PCM": 139.3}, {"member": "H₂O₂, as an oxidant", "note": "Oxidation in several steps.", "ωB97M-V": 174.4, "PBE0-D3(BJ)": 159.3, "r²SCAN-D4": 118.5, "LC-ωPBE-D3(BJ)": 199.8, "CCSD(T)": 170.5, "ωB97M-V in C-PCM": 175.6}, {"member": "HO₂⁻, as an oxidant", "note": "Oxidation in several steps.", "ωB97M-V": 133.0, "PBE0-D3(BJ)": 114.4, "r²SCAN-D4": 74.9, "LC-ωPBE-D3(BJ)": 164.0, "CCSD(T)": 112.0, "ωB97M-V in C-PCM": 126.1}, {"member": "peracetic acid, as an oxidant", "note": "Oxidation in several steps. Its record lists a doubt.", "ωB97M-V": 160.8, "PBE0-D3(BJ)": 136.6, "r²SCAN-D4": 97.0, "LC-ωPBE-D3(BJ)": 180.7, "ωB97M-V in C-PCM": 171.7}, {"member": "H₂O₂ with F⁻, as an oxidant", "note": "Oxidation in several steps. Its zero leaves out the coming together of F⁻ and H₂O₂ from a dilute bath, whose free energy is −6 kJ/mol by ωB97M-V at 1 mol/L, from three waters round each.", "ωB97M-V": 183.5, "PBE0-D3(BJ)": 159.6, "r²SCAN-D4": 117.3, "LC-ωPBE-D3(BJ)": 211.8, "CCSD(T)": 165.9, "ωB97M-V in C-PCM": 166.7}, {"member": "H₂SO₅, as an oxidant", "note": "Oxidation in several steps. Its zero leaves out the coming together of HSO₅⁻ and H₃O⁺ from a dilute bath, whose free energy is +20 kJ/mol by ωB97M-V at 1 mol/L, from three waters round each.", "ωB97M-V": 162.0, "PBE0-D3(BJ)": 137.4, "r²SCAN-D4": 101.8, "LC-ωPBE-D3(BJ)": 179.4, "ωB97M-V in C-PCM": 167.0}]}, {"quantity": "the path's highest free energy above the separate reactants at 25 °C, in kJ/mol", "methods_and_checks": ["Each cluster is a free molecule, whose name gives the bond that breaks after a dash, or as atoms 1 and 2 of its SMILES, and one step's rate isn't a film's etch rate. The functionals' values are def2-TZVPD single points by PySCF 2.15.1, in SMD water unless another continuum is named, on B3LYP-D4's structures, which a learned potential proposed, and with B3LYP-D4's vibrations. Any CCSD(T) is Psi4 1.11's DLPNO, with MP2's correction to the basis limit and ωB97M-V's solvation. The separate reactants are the cluster alone, and the etchant with its waters, each at 1 mol/L but for water, which is pure. Every method's barrier is along the path whose top is the lowest found by ωB97M-V, though it may start from a minimum beside that path, and every method's highest free energy is on that same path, which needn't be the lowest by the other methods. These calculations missed their check against measurements. ωB97M-V's barriers are 13 kJ/mol (17%) off on average for molecules in water, and order 49 of 53 clearly different pairs rightly, but its differences are about as far off as the measured ones are large. Against films' etch rates it's 27 kJ/mol (30%) off for Si, Ge and their compounds, and 44 (54%) too low for metals' oxides. It orders only 24 of 35 clear pairs of films rightly, and wrongly makes nitride faster than silica in dilute HF, and Ge slower than Si in H₂O₂.", {"for": ["OH⁻", "H₃O⁺ (hydrolysis)", "water, helped by NH₃", "water, helped by ethylenediamine", "OH⁻ with N(CH₃)₄⁺"], "about": "Water's own path also runs in such a bath, so a barrier above water's doesn't mean that this etchant slows the step."}, {"for": ["H₃O⁺ (hydrolysis)"], "about": "H₃O⁺ has to stay beside the bond, and one of its own few waters attacks, so its barrier is probably higher than in a bath. "}, {"for": ["two HF", "HF with H₃O⁺", "F⁻ with NH₄⁺", "OH⁻ with N(CH₃)₄⁺", "H₂O₂ with F⁻, as an oxidant", "H₂SO₅, as an oxidant"], "about": "The etchant's parts start together, and the cost of bringing them together from a dilute bath is left out."}, {"for": ["H₂O₂, as an oxidant", "HO₂⁻, as an oxidant", "peracetic acid, as an oxidant", "H₂O₂ with F⁻, as an oxidant", "H₂SO₅, as an oxidant"], "about": "In our oxidations by peroxides, ωB97M-V is on average 14 kJ/mol (about 12% of the barrier) above CCSD(T) at 100 highest saddles whose O–O is over 1.7 Å, by up to 49, but on average level with it at 292 shorter ones. So a barrier with a long O–O is probably too high, and its choice between two mechanisms with unlike O–O lengths is unreliable."}, {"for": ["H₂O₂, as an oxidant", "HO₂⁻, as an oxidant", "peracetic acid, as an oxidant", "H₂O₂ with F⁻, as an oxidant", "H₂SO₅, as an oxidant"], "about": "The products' complex is the lowest oxidised form that was found, which may lie further steps beyond the last saddle."}], "members": [{"member": "water", "ωB97M-V": 207.9, "PBE0-D3(BJ)": 201.1, "r²SCAN-D4": 185.5, "LC-ωPBE-D3(BJ)": 207.9, "CCSD(T)": 220.0, "ωB97M-V in C-PCM": 214.1}, {"member": "OH⁻", "ωB97M-V": 123.7, "PBE0-D3(BJ)": 127.6, "r²SCAN-D4": 122.9, "LC-ωPBE-D3(BJ)": 142.1, "CCSD(T)": 124.9, "ωB97M-V in C-PCM": 113.8}, {"member": "H₃O⁺ (hydrolysis)", "PBE0-D3(BJ)": 168.1, "r²SCAN-D4": 159.2, "LC-ωPBE-D3(BJ)": 179.9, "CCSD(T)": 185.5, "ωB97M-V in C-PCM": 173.4}, {"member": "HF", "ωB97M-V": 161.0, "PBE0-D3(BJ)": 159.4, "r²SCAN-D4": 145.7, "LC-ωPBE-D3(BJ)": 165.0, "CCSD(T)": 170.2, "ωB97M-V in C-PCM": 165.1}, {"member": "F⁻", "ωB97M-V": 158.2, "PBE0-D3(BJ)": 156.2, "r²SCAN-D4": 144.9, "LC-ωPBE-D3(BJ)": 173.5, "CCSD(T)": 160.3, "ωB97M-V in C-PCM": 150.0}, {"member": "HF₂⁻", "ωB97M-V": 158.6, "PBE0-D3(BJ)": 163.0, "r²SCAN-D4": 145.6, "LC-ωPBE-D3(BJ)": 168.3, "CCSD(T)": 168.1, "ωB97M-V in C-PCM": 162.3}, {"member": "two HF", "ωB97M-V": 167.6, "PBE0-D3(BJ)": 164.4, "r²SCAN-D4": 146.9, "LC-ωPBE-D3(BJ)": 169.6, "CCSD(T)": 179.5, "ωB97M-V in C-PCM": 173.6}, {"member": "HF with H₃O⁺", "ωB97M-V": 157.7, "PBE0-D3(BJ)": 154.7, "r²SCAN-D4": 142.4, "LC-ωPBE-D3(BJ)": 160.4, "CCSD(T)": 165.7, "ωB97M-V in C-PCM": 161.6}, {"member": "F⁻ with NH₄⁺", "ωB97M-V": 176.0, "PBE0-D3(BJ)": 171.0, "r²SCAN-D4": 159.3, "LC-ωPBE-D3(BJ)": 188.7, "CCSD(T)": 180.6, "ωB97M-V in C-PCM": 167.5}, {"member": "H₃PO₄", "ωB97M-V": 173.2, "PBE0-D3(BJ)": 158.8, "r²SCAN-D4": 148.5, "LC-ωPBE-D3(BJ)": 171.1, "ωB97M-V in C-PCM": 172.9}, {"member": "water, helped by NH₃", "ωB97M-V": 162.6, "PBE0-D3(BJ)": 158.2, "r²SCAN-D4": 152.6, "LC-ωPBE-D3(BJ)": 172.9, "CCSD(T)": 171.0, "ωB97M-V in C-PCM": 160.6}, {"member": "water, helped by ethylenediamine", "ωB97M-V": 153.5, "PBE0-D3(BJ)": 151.0, "r²SCAN-D4": 145.3, "LC-ωPBE-D3(BJ)": 165.8, "ωB97M-V in C-PCM": 150.0}, {"member": "OH⁻ with N(CH₃)₄⁺", "ωB97M-V": 116.2, "PBE0-D3(BJ)": 120.8, "r²SCAN-D4": 117.5, "LC-ωPBE-D3(BJ)": 134.4, "ωB97M-V in C-PCM": 104.5}, {"member": "NH₂O⁻", "ωB97M-V": 132.1, "PBE0-D3(BJ)": 135.1, "r²SCAN-D4": 127.8, "LC-ωPBE-D3(BJ)": 145.3, "CCSD(T)": 136.1, "ωB97M-V in C-PCM": 128.1}, {"member": "H₂O₂, as an oxidant", "ωB97M-V": 174.4, "PBE0-D3(BJ)": 159.3, "r²SCAN-D4": 118.5, "LC-ωPBE-D3(BJ)": 199.8, "CCSD(T)": 170.5, "ωB97M-V in C-PCM": 175.6}, {"member": "HO₂⁻, as an oxidant", "ωB97M-V": 133.0, "PBE0-D3(BJ)": 114.4, "r²SCAN-D4": 72.5, "LC-ωPBE-D3(BJ)": 164.0, "CCSD(T)": 112.0, "ωB97M-V in C-PCM": 124.4}, {"member": "peracetic acid, as an oxidant", "ωB97M-V": 160.8, "PBE0-D3(BJ)": 136.6, "r²SCAN-D4": 97.0, "LC-ωPBE-D3(BJ)": 180.7, "ωB97M-V in C-PCM": 171.7}, {"member": "H₂O₂ with F⁻, as an oxidant", "ωB97M-V": 183.5, "PBE0-D3(BJ)": 159.6, "r²SCAN-D4": 117.3, "LC-ωPBE-D3(BJ)": 211.8, "CCSD(T)": 165.9, "ωB97M-V in C-PCM": 166.7}, {"member": "H₂SO₅, as an oxidant", "ωB97M-V": 162.0, "PBE0-D3(BJ)": 137.4, "r²SCAN-D4": 101.8, "LC-ωPBE-D3(BJ)": 179.4, "ωB97M-V in C-PCM": 167.0}]}, {"quantity": "the free energy of the whole reaction with the neutral reagent, between separate molecules with no explicit water at 25 °C, in kJ/mol", "methods_and_checks": ["Each cluster is a free molecule, whose name gives the bond that breaks after a dash, or as atoms 1 and 2 of its SMILES, and one step's rate isn't a film's etch rate. The functionals' values are def2-TZVPD single points by PySCF 2.15.1, in SMD water unless another continuum is named, on B3LYP-D4's structures, which a learned potential proposed, and with B3LYP-D4's vibrations. Any CCSD(T) is Psi4 1.11's DLPNO, with MP2's correction to the basis limit and ωB97M-V's solvation. The separate reactants are the cluster alone, and the etchant with its waters, each at 1 mol/L but for water, which is pure.", "Against eight measured equilibria, ωB97M-V's net reactions are 28 kJ/mol (109%) too favourable for the four in which HF replaces a borate's OH, and 6 (47%) off on average for the rest.", {"for": ["HF"], "about": "Against the NBS tables (Wagman et al., J. Phys. Chem. Ref. Data 11, Suppl. 2, 1982), ωB97M-V in SMD hydrates a lone HF 14 kJ/mol (43%) too weakly, and a water 4 kJ/mol (16%) too strongly, which by itself makes the side with HF too high."}], "members": [{"member": "water", "ωB97M-V": -99.2, "PBE0-D3(BJ)": -93.7, "r²SCAN-D4": -103.7, "LC-ωPBE-D3(BJ)": -94.5, "CCSD(T)": -100.1, "ωB97M-V in C-PCM": -107.6}, {"member": "HF", "ωB97M-V": -133.4, "PBE0-D3(BJ)": -126.5, "r²SCAN-D4": -139.9, "LC-ωPBE-D3(BJ)": -127.5, "CCSD(T)": -135.2, "ωB97M-V in C-PCM": -139.3}, {"member": "H₃PO₄", "ωB97M-V": -91.8, "PBE0-D3(BJ)": -86.7, "r²SCAN-D4": -95.3, "LC-ωPBE-D3(BJ)": -88.9, "CCSD(T)": -94.4, "ωB97M-V in C-PCM": -102.0}, {"member": "H₂O₂, as an oxidant", "ωB97M-V": -326.7, "PBE0-D3(BJ)": -320.0, "r²SCAN-D4": -323.1, "LC-ωPBE-D3(BJ)": -325.4, "CCSD(T)": -336.1, "ωB97M-V in C-PCM": -328.7}, {"member": "peracetic acid, as an oxidant", "ωB97M-V": -330.1, "PBE0-D3(BJ)": -321.0, "r²SCAN-D4": -316.9, "LC-ωPBE-D3(BJ)": -329.8, "CCSD(T)": -336.8, "ωB97M-V in C-PCM": -330.2}, {"member": "H₂SO₅, as an oxidant", "ωB97M-V": -348.9, "PBE0-D3(BJ)": -342.1, "r²SCAN-D4": -337.6, "LC-ωPBE-D3(BJ)": -351.2, "CCSD(T)": -355.9, "ωB97M-V in C-PCM": -350.0}], "agreement": {"margin": 4.0, "all methods": {"on_each_member's_sign": {"agree": 6, "disagree": 0}, "on_each_pair's_order": {"agree": 14, "disagree": 1}}, "PBE0-D3(BJ) against ωB97M-V": {"on_each_member's_sign": {"agree": 6, "disagree": 0}, "on_each_pair's_order": {"agree": 14, "disagree": 0, "too_close_to_tell": 1}, "mean_difference": 6.68, "mean_absolute_difference_as_percent_of_the_mean_size": 3.0, "mean_absolute_difference_in_changes_between_members_as_percent_of_their_mean_size": 1.1}, "r²SCAN-D4 against ωB97M-V": {"on_each_member's_sign": {"agree": 6, "disagree": 0}, "on_each_pair's_order": {"agree": 14, "disagree": 0, "too_close_to_tell": 1}, "mean_difference": 2.27, "mean_absolute_difference_as_percent_of_the_mean_size": 3.2, "mean_absolute_difference_in_changes_between_members_as_percent_of_their_mean_size": 7.0}, "LC-ωPBE-D3(BJ) against ωB97M-V": {"on_each_member's_sign": {"agree": 6, "disagree": 0}, "on_each_pair's_order": {"agree": 14, "disagree": 0, "too_close_to_tell": 1}, "mean_difference": 2.13, "mean_absolute_difference_as_percent_of_the_mean_size": 1.3, "mean_absolute_difference_in_changes_between_members_as_percent_of_their_mean_size": 2.6}, "CCSD(T) against ωB97M-V": {"on_each_member's_sign": {"agree": 6, "disagree": 0}, "on_each_pair's_order": {"agree": 14, "disagree": 0, "too_close_to_tell": 1}, "mean_difference": -4.73, "mean_absolute_difference_as_percent_of_the_mean_size": 2.1, "mean_absolute_difference_in_changes_between_members_as_percent_of_their_mean_size": 2.9}, "ωB97M-V in C-PCM against ωB97M-V": {"on_each_member's_sign": {"agree": 6, "disagree": 0}, "on_each_pair's_order": {"agree": 14, "disagree": 0, "too_close_to_tell": 1}, "mean_difference": -4.62, "mean_absolute_difference_as_percent_of_the_mean_size": 2.1, "mean_absolute_difference_in_changes_between_members_as_percent_of_their_mean_size": 3.5}}}]}